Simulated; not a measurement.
{"formula": "Ba3SnN", "space_group": "P6_3/mmc", "property": "magnetic ground state among collinear orders", "method": {"name": "r²SCAN+rVV10", "program": "dft", "known_error": "On metals with no moment on V to Ni or in an f shell in our tests, it told rightly whether a magnet has a net moment or is an antiferromagnet in 4 of 7, gave moments to 7 of 18 that have no magnetic order, and made weak magnets' moments several times too large. Its competing phases and elements may have used any of our builds. Put on one zero, their energies agreed within 0.13 meV per atom in nine of ten, but about one magnetic run in fifty ended in another state."}, "notes": ["The moments are spins alone, and a site's is that within a sphere whose radius is about 0.4 of its atom's shortest bond.", "The values with spin–orbit coupling rest on a further run, with no atom moved and the spins started along c. All the others leave it out."], "caution": "Some of these results are doubtful; see the notes after them.", "structure": {"cell": {"a": 7.641, "c": 6.657}, "sites": [["Ba", "6h", 0.8417, 0.6834, 0.25], ["Sn", "2c", "1/3", "2/3", 0.25], ["N", "2a", 0, 0, 0]], "relaxed_in": "r²SCAN+rVV10", "starting_structure": "a calculated one, made by putting other elements into a structure from the Materials Project or the Crystallography Open Database and relaxing it with the learned potential PET-OMat"}, "values": {"magnetic_order": "ferromagnetic", "kind_of_order_is_decided_in_this_method": true, "net_moment_μB_per_formula_unit": 0.8, "magnetisation_T": 0.055, "site_moments_μB": {"Sn": 0.38, "N": 0.08}, "spin_polarisation_at_fermi_level_percent": -48, "with_spin_orbit": {"sizes_of_spin_moments_μB": {"Sn": 0.33}, "net_spin_moment_μB_per_formula_unit": 0.72}, "without_it_on_the_same_k_points": {"sizes_of_spin_moments_μB": {"Sn": 0.37}, "net_spin_moment_μB_per_formula_unit": 0.79}, "list_of_orders": [{"order": "parallel spins", "energy_meV_per_magnetic_atom": 0}, {"order": "spins opposed in 2/3 of the Sn–Sn pairs at 5.53 Å (0.2 μB on Sn)", "energy_meV_per_magnetic_atom": 8.1}, {"order": "spins opposed in 1/3 of the Sn–Sn pairs at 5.53 Å (0.3 μB on Sn)", "energy_meV_per_magnetic_atom": 8.2}, {"order": "spins opposed in half of the Sn–Sn pairs at 5.53 Å (0.2 μB on Sn)", "energy_meV_per_magnetic_atom": 11.3}]}, "ground_state": {"method": "r²SCAN+rVV10", "program": "dft", "energy_above_hull_meV_per_atom": 13}, "notes_on_the_results": {"notes": ["By their coarse meshes of k-points, the list's energies can be several meV off.", "The polarisation is averaged over about 0.1 eV, and is negative since it favours the minority spin.", "DFT often gives a metal weak moments that the real one lacks, so this one's may not be real.", "This is the lowest state found from six collinear starts. The list's distances and energies, per Sn, are from rougher runs with fewer k-points, on the structure relaxed from parallel spins. With the full k-points, and relaxed only where that promised a gain, the best other state lies 8.5 meV per Sn higher. The list leaves out the state without moments, which lies at +12.4."]}}